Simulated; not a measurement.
{"formula": "Sr2RhTiO6", "space_group": "Fm-3m", "property": "optical response and colour of a metal", "method": {"name": "r²SCAN", "program": "dft", "known_error": "In our tests on 21 metals, its reflectance near 633 nm missed the measured one by 4 percentage points in the median, but by 19 to 28 in copper, TiN and AuAl₂, and in an earlier test by 38 in VN."}, "notes": ["The spectrum is that of independent particles, without local fields or spin–orbit coupling. The free electrons' damping isn't calculated, but taken as 0.1 eV. The transitions between bands are smeared by 0.1 eV, and their lifetimes, which would smooth peaks and dips, are left out.", "A reflectance is a flat surface's at normal incidence, and the colour is that of its mirror reflection in daylight. They and ε are means over polarisations. The film is free-standing and has that mean ε, and the sunlight is AM1.5G. The sphere is far smaller than the wavelength, and a value for a range is a mean over photon energy.", "These are the figures of the magnetic order that is given, and can change much with that order. The plasma energy and colour can be far off if the moments are false.", "The lowest plasmon is taken as the first energy at which ε₁ rises through zero with an ε₂ under 2, or under 5 if that zero is sharp. The strongest peak of energy loss can lie far higher.", "The remaining notes are on the crystal's structure and ground state.", "Without a U, r²SCAN can turn an insulating oxide or halide with moments into a metal.", "r²SCAN can give a metal moments that are too large, or that the real one lacks, and can choose the wrong order."], "caution": "The crystal's structure or ground state is in some doubt; see the notes after the results.", "structure": {"cell": {"a": 7.82}, "sites": [["Sr", "8c", 0.25, 0.25, 0.25], ["Rh", "4a", 0, 0, 0], ["Ti", "4b", 0.5, 0.5, 0.5], ["O", "24e", 0.2521, 0, 0]], "relaxed_in": "r²SCAN", "starting_structure": "a calculated one from the Alexandria database"}, "values": {"unscreened_plasma_energy_of_free_electrons_eV": 2.22, "lowest_plasmon_eV": 0.94, "interband_onset_eV": null, "width_of_clear_window_above_plasmon_eV": 1.33, "reflectance_percent": {"450 nm": 25, "550 nm": 21, "633 nm": 19, "650 nm": 18}, "permittivity_at_633_nm": {"ε1": 6.3, "ε2": 0.56}, "interband_ε2": {"0.5 eV": 1.0, "0.75 eV": 0.21, "1 eV": 0.06, "1.25 eV": 0.03, "1.5 eV": 0.04, "2 eV": 0.57, "3 eV": 5.5, "5 eV": 7.4}, "colour_CIELAB": {"L*": 52, "a*": 1, "b*": -8, "C*": 8}, "sunlight_absorbed_by_an_opaque_piece_percent": 77, "daylight_through_a_10_nm_film_percent": 82, "absorption_of_a_small_sphere_in_water_um2_per_um3": {"400 to 700 nm": 3.6, "700 to 1350 nm": 1.3}, "mean_interband_ε2_from_800_to_2500_nm": 0.17}, "ground_state": {"method": "r²SCAN", "program": "dft", "energy_above_hull_meV_per_atom": 0, "magnetic_order": "ferromagnetic"}, "notes_on_the_results": {"notes": ["With the transitions between bands, the lowest plasmon lies at 0.94 eV, where the mean ε₁ rises through zero and ε₂, with the free electrons' part, is 0.66.", "Up to 8 eV, the mean ε₂ of the transitions between bands has local peaks of 5.8 at 3.1 eV, 6.8 at 3.6 eV and 7.9 at 5.1 eV. It is already over 1 at 0.3 eV, the lowest energy that is looked at, so no onset is given. But it falls under 1 higher up. Counting only energies below 5 eV, it stays there longest from 0.51 eV, and that stretch ends at 2.27 eV. It stays under 1 from the plasmon up to 2.27 eV, which is a clear window of 1.33 eV.", "Between 0.5 and 5 eV, a small sphere of it in water absorbs with its most prominent peak at 0.77 eV, where its cross-section for each volume is 64 μm² per μm³ and ε is −3.3 + 1.3i. The sphere's plasmon needs ε₁ near −3.5 and a small ε₂.", "The remaining notes are on the crystal's structure and ground state.", "The Rh ions lie on a symmetry axis and, by a rough count from the net moment, may have their d level partly filled. Uniform strains that split it led to no clearly lower state, but no run started from a Jahn–Teller distortion that alternates from ion to ion. So r²SCAN could have missed a gap that needs such a distortion, or an order of the orbitals or charges.", "The ground state leaves out spin–orbit coupling, which is strong on Rh, and can change or remove the moments, and with them the order and any gap."]}, "run_times": {"this_property": ["r²SCAN single point with independent-particle optics (10 atoms, 1,024 k-points, 102 bands, k·p interpolation between the k-points, spin-polarised): 56 s on 4 vCPUs (Intel Xeon)."]}}